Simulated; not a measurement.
{"formula": "C24H32Cl4N8O2Pt", "space_group": "P-1", "property": "electric field gradients and quadrupole couplings", "method": {"name": "r²SCAN+rVV10", "program": "dft", "known_error": "In our tests on 74 crystals, 83 quadrupole couplings of various elements lay typically 10% from the measured ones, and within 25% four times in five, though small ones can be far off."}, "notes": ["The gradients are for atoms at rest. Vzz is the tensor's principal value of largest size. A coupling is the size of eQVzz/h, for the isotope's tabulated quadrupole moment Q (Stone, IAEA, INDC(NDS)-0833, 2021). A site's number counts its element's sites in the structure's order.", "Spin–orbit coupling is left out, which can move the gradients at and beside Pt. In our tests it moved some heavy elements' by next to nothing, and Bi's in Bi₂Se₃ by over half.", "Our tests had no ²H, and no ¹⁴N in a molecule. Where water or a CH₃, NH₃ or NH₄ group turns, a measured coupling is an average, and can be far smaller."], "caution": "Some of these results are doubtful; see the notes after them.", "values": {"sites": {"N1": {"Vzz_1e21_V_per_m2": 2.39, "asymmetry": 0.94, "isotope": "14N", "quadrupole_coupling_size_MHz": 1.18, "highest_NQR_line_MHz": 1.16}, "N2": {"Vzz_1e21_V_per_m2": 12.4, "asymmetry": 0.63, "isotope": "14N", "quadrupole_coupling_size_MHz": 6.13, "highest_NQR_line_MHz": 5.56}, "N3": {"Vzz_1e21_V_per_m2": -8.74, "asymmetry": 0.72, "isotope": "14N", "quadrupole_coupling_size_MHz": 4.32, "highest_NQR_line_MHz": 4.02}, "N4": {"Vzz_1e21_V_per_m2": -11.3, "asymmetry": 0.13, "isotope": "14N", "quadrupole_coupling_size_MHz": 5.58, "highest_NQR_line_MHz": 4.37}, "H1": {"Vzz_1e21_V_per_m2": 2.85, "asymmetry": 0.06, "isotope": "2H", "quadrupole_coupling_size_MHz": 0.197, "highest_NQR_line_MHz": 0.15}, "H2": {"Vzz_1e21_V_per_m2": 2.82, "asymmetry": 0.06, "isotope": "2H", "quadrupole_coupling_size_MHz": 0.195, "highest_NQR_line_MHz": 0.15}, "H3": {"Vzz_1e21_V_per_m2": 2.92, "asymmetry": 0.06, "isotope": "2H", "quadrupole_coupling_size_MHz": 0.202, "highest_NQR_line_MHz": 0.154}, "H4": {"Vzz_1e21_V_per_m2": 2.79, "asymmetry": 0.03, "isotope": "2H", "quadrupole_coupling_size_MHz": 0.193, "highest_NQR_line_MHz": 0.146}, "H5": {"Vzz_1e21_V_per_m2": 3.29, "asymmetry": 0.1, "isotope": "2H", "quadrupole_coupling_size_MHz": 0.227, "highest_NQR_line_MHz": 0.176}, "H6": {"Vzz_1e21_V_per_m2": 2.73, "asymmetry": 0.06, "isotope": "2H", "quadrupole_coupling_size_MHz": 0.189, "highest_NQR_line_MHz": 0.145}, "H7": {"Vzz_1e21_V_per_m2": 2.82, "asymmetry": 0.03, "isotope": "2H", "quadrupole_coupling_size_MHz": 0.195, "highest_NQR_line_MHz": 0.148}, "H8": {"Vzz_1e21_V_per_m2": 2.88, "asymmetry": 0.06, "isotope": "2H", "quadrupole_coupling_size_MHz": 0.199, "highest_NQR_line_MHz": 0.152}, "H9": {"Vzz_1e21_V_per_m2": 2.83, "asymmetry": 0.04, "isotope": "2H", "quadrupole_coupling_size_MHz": 0.195, "highest_NQR_line_MHz": 0.148}, "H10": {"Vzz_1e21_V_per_m2": 2.68, "asymmetry": 0.04, "isotope": "2H", "quadrupole_coupling_size_MHz": 0.185, "highest_NQR_line_MHz": 0.14}, "H11": {"Vzz_1e21_V_per_m2": 3.44, "asymmetry": 0.18, "isotope": "2H", "quadrupole_coupling_size_MHz": 0.238, "highest_NQR_line_MHz": 0.189}, "H12": {"Vzz_1e21_V_per_m2": 2.8, "asymmetry": 0.04, "isotope": "2H", "quadrupole_coupling_size_MHz": 0.193, "highest_NQR_line_MHz": 0.147}, "H13": {"Vzz_1e21_V_per_m2": 2.9, "asymmetry": 0.06, "isotope": "2H", "quadrupole_coupling_size_MHz": 0.2, "highest_NQR_line_MHz": 0.153}, "H14": {"Vzz_1e21_V_per_m2": 2.81, "asymmetry": 0.02, "isotope": "2H", "quadrupole_coupling_size_MHz": 0.194, "highest_NQR_line_MHz": 0.146}, "H15": {"Vzz_1e21_V_per_m2": 3.34, "asymmetry": 0.2, "isotope": "2H", "quadrupole_coupling_size_MHz": 0.231, "highest_NQR_line_MHz": 0.185}, "H16": {"Vzz_1e21_V_per_m2": 2.79, "asymmetry": 0.03, "isotope": "2H", "quadrupole_coupling_size_MHz": 0.193, "highest_NQR_line_MHz": 0.146}, "Pt": {"Vzz_1e21_V_per_m2": null}, "C1": {"Vzz_1e21_V_per_m2": 2.99, "asymmetry": 0.17}, "C2": {"Vzz_1e21_V_per_m2": 3.25, "asymmetry": 0.03}, "C3": {"Vzz_1e21_V_per_m2": 3.06, "asymmetry": 0.12}, "C4": {"Vzz_1e21_V_per_m2": 1.11, "asymmetry": 0.23}, "C5": {"Vzz_1e21_V_per_m2": 2.97, "asymmetry": 0.15}, "C6": {"Vzz_1e21_V_per_m2": -4.02, "asymmetry": 0.45}, "C7": {"Vzz_1e21_V_per_m2": 1.59, "asymmetry": 0.81}, "C8": {"Vzz_1e21_V_per_m2": 2.13, "asymmetry": 0.66}, "C9": {"Vzz_1e21_V_per_m2": 2.76, "asymmetry": 0.18}, "C10": {"Vzz_1e21_V_per_m2": 0.72, "asymmetry": 0.78}, "C11": {"Vzz_1e21_V_per_m2": 3.57, "asymmetry": 0.21}, "C12": {"Vzz_1e21_V_per_m2": 1.31, "asymmetry": 0.8}, "O": {"Vzz_1e21_V_per_m2": 17.5, "asymmetry": 0.59, "isotope": "17O", "quadrupole_coupling_size_MHz": 10.8, "highest_NQR_line_MHz": 3.07}, "Cl1": {"Vzz_1e21_V_per_m2": 28.3, "asymmetry": 0.02, "Vzz_axis": "towards a neighbouring Pt", "isotope": "35Cl", "quadrupole_coupling_size_MHz": 55.9, "highest_NQR_line_MHz": 27.9}, "Cl2": {"Vzz_1e21_V_per_m2": 29.3, "asymmetry": 0.05, "Vzz_axis": "towards a neighbouring Pt", "isotope": "35Cl", "quadrupole_coupling_size_MHz": 57.8, "highest_NQR_line_MHz": 28.9}}}, "structure": {"cell": {"a": 9.23, "b": 9.473, "c": 10.091, "alpha": 66.12, "beta": 67.99, "gamma": 82.48}, "sites": [["N", "2i", 0.155, 0.9501, 0.8223], ["N", "2i", 0.3025, 0.9574, 0.548], ["N", "2i", 0.435, 0.1656, 0.0209], ["N", "2i", 0.4471, 0.0569, 0.15], ["H", "2i", -0.0111, 0.5324, 0.3565], ["H", "2i", 0.0535, 0.0769, 0.3508], ["H", "2i", 0.1208, 0.7096, 0.6122], ["H", "2i", 0.1163, 0.548, 0.8981], ["H", "2i", 0.1642, 0.0341, 0.7167], ["H", "2i", 0.1587, 0.6918, 0.0494], ["H", "2i", 0.2119, 0.443, 0.0292], ["H", "2i", 0.2727, 0.5589, 0.2904], ["H", "2i", 0.3201, 0.5249, 0.8275], ["H", "2i", 0.3599, 0.6899, 0.9532], ["H", "2i", 0.3348, 0.2264, 0.0302], ["H", "2i", 0.4132, 0.707, 0.4464], ["H", "2i", 0.447, 0.3442, 0.2561], ["H", "2i", 0.4363, 0.1659, 0.7126], ["H", "2i", 0.4715, 0.1276, 0.9331], ["H", "2i", 0.4444, 0.2188, 0.52], ["Pt", "1a", 0, 0, 0], ["C", "2i", 0.0037, 0.3027, 0.3587], ["C", "2i", 0.0647, 0.4379, 0.3423], ["C", "2i", 0.1012, 0.1823, 0.3381], ["C", "2i", 0.2231, 0.5428, 0.9221], ["C", "2i", 0.2245, 0.4528, 0.3051], ["C", "2i", 0.2356, 0.8312, 0.813], ["C", "2i", 0.2461, 0.6879, 0.9432], ["C", "2i", 0.2617, 0.1965, 0.3013], ["C", "2i", 0.3225, 0.333, 0.2842], ["C", "2i", 0.3678, 0.0675, 0.2825], ["C", "2i", 0.3848, 0.9426, 0.4187], ["C", "2i", 0.4862, 0.8089, 0.4063], ["O", "2i", 0.3218, 0.8255, 0.6747], ["Cl", "2i", 0.1365, 0.234, 0.8909], ["Cl", "2i", 0.1434, 0.8941, 0.1646]], "relaxed_in": "r²SCAN+rVV10", "starting_structure": "a measured one from the Crystallography Open Database"}, "ground_state": {"method": "r²SCAN+rVV10", "program": "dft", "energy_above_hull_meV_per_atom": 295, "magnetic_order": "none"}, "notes_on_the_results": {"notes": ["In 10²¹ V/m², Vzz comes out as −19.4 (asymmetry 0.08) at Pt. That isn't given as a value, since it's what is left of large parts that cancel, on which our codes have disagreed.", "By Löwdin's projections, Cl1's p orbital along the axis of Vzz holds 1.51 electrons, and the two across it 1.97 each on average; Cl2's p orbital along the axis of Vzz holds 1.51 electrons, and the two across it 1.97 each on average. These counts move charge from anions to cations, so they compare only between sites with like neighbours, and to about 0.03 electron. In our tests such counts followed large changes of a gradient, but not always those of about 10%.", "Where the asymmetry is near 1, Vzz's sign and axis say little.", "The remaining notes are on the crystal's structure and ground state.", "In our tests on crystals of molecules, so narrow a gap in r²SCAN+rVV10 was typically 25 to 40% narrower than HSE06's."]}, "run_times": {"this_property": ["r²SCAN+rVV10 single point with electric field gradients (71 atoms, 60 k-points): 29 s on 16 vCPUs (AMD EPYC).", "r²SCAN+rVV10 single point (71 atoms, 60 k-points): 40 s on 16 vCPUs (AMD EPYC).", "Together these used 18 vCPU-minutes."]}}